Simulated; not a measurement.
{"formula": "NpN2", "space_group": "Fm-3m", "property": "Mössbauer parameters", "of": {"nucleus": "237Np"}, "method": {"name": "r²SCAN", "program": "dft", "known_error": "In our tests its isomer shifts missed 6 measured ones by 6 mm/s on average, of a range of 92."}, "notes": ["The parameters are for atoms at rest. They are calculated with harder PAW data than usual. Velocities are for the γ ray of 59.54 keV. The coupling is eQVzz, for the ground level's tabulated quadrupole moment Q of +3886 mb (Stone, IAEA, INDC(NDS)-0833, 2021).", "The isomer shift is against NpAl₂, from the density at the nucleus by a straight line that is fitted to the measured shifts of 6 sites. So few sites, of which only one is in a metal, make the known error itself unsure. The one of Np(VI) was missed by 16 mm/s when it was left out of the fit. We haven't compared this nucleus's calculated couplings with measured ones.", "Spin–orbit coupling is left out, which can move the gradients at and beside Np. In our tests it moved some heavy elements' by next to nothing, and Bi's in Bi₂Se₃ by over half.", "The gradients are those of the magnetic state, whose order, uneven filling of the orbitals or slight distortion can give a site a gradient or an asymmetry that the structure's symmetry forbids.", "The remaining notes are on the crystal's structure and ground state.", "A partly filled 5f shell has several states in r²SCAN, and a calculation can end in one that is up to 0.1 eV per atom above the lowest, with another gap and another ranking of the magnetic orders. In our tests, r²SCAN's volumes for metals with moments on uranium, plutonium or americium ran from 6% too small to 15% too large.", "The ground state's moments on neptunium are the spins alone, without the orbital moments that spin–orbit coupling brings. The real moments on neptunium, and their order, may be quite different, and in many such metals they vanish.", "DFT can miss strong correlation in the 5f bands of neptunium, so the real states at the Fermi level may be quite different.", "r²SCAN can give a metal moments that are too large, or that the real one lacks, and can choose the wrong order."], "caution": "The crystal's structure or ground state is in some doubt; see the notes after the results.", "values": {"sites": {"Np": {"isomer_shift_mm_per_s": -39, "quadrupole_coupling_mm_per_s": null}}}, "structure": {"cell": {"a": 5.23}, "sites": [["Np", "4a", 0, 0, 0], ["N", "8c", 0.25, 0.25, 0.25]], "relaxed_in": "r²SCAN", "starting_structure": "a calculated one from the Materials Project"}, "ground_state": {"method": "r²SCAN", "program": "dft", "energy_above_hull_meV_per_atom": 154, "magnetic_order": "ferromagnetic", "kind_of_order_is_decided_in_this_method": false}, "notes_on_the_results": {"notes": ["At Np the calculation gives a quadrupole coupling eQVzz of −2.42 mm/s, from Vzz = −1.24 along ⟨111⟩ (towards a neighbouring N) and η = 0, with Vzz in 10²¹ V/m².", "No quadrupole coupling is given as a value, since the f shell may be partly filled, and this calculation can't be relied on for which of its orbitals are filled.", "No hyperfine field is given, since at Np it usually comes mostly from the 5f electrons' orbital moment, which needs spin–orbit coupling.", "The structure's symmetry would allow no gradient at Np, but the calculated crystal lies slightly off that symmetry, by too little to be shown.", "The remaining notes are on the crystal's structure and ground state.", "Another structure of this formula, one from the Materials Project in space group Fm-3m, which starts out like the crystal and relaxes to a lower minimum, lies 5 meV per atom below the crystal.", "A distortion to a lower symmetry shifts atoms by up to 0.01 Å, which is averaged out in the structure that is given."]}, "run_times": {"this_property": ["r²SCAN single point with electric field gradients, 2 runs (3 atoms, spin-polarised, 800 eV cutoff): 74 s (22×22×22 k-mesh) and 4.1 min (30×30×30 k-mesh) on 16 vCPUs (AMD EPYC)."]}}